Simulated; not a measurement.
{"formula": "CmMnPO", "space_group": "P4/nmm", "property": "band gap", "method": {"name": "HSE06, without phonons or spin–orbit coupling, but for the values that name the coupling", "program": "dft", "known_error": "We have no test on such magnets, and in our tests on four magnetic dioxides of actinides HSE06 missed the measured gap by 0.3 eV on average."}, "notes": ["That is with the moments along c, and is only an estimate, since a magnet's band edges may be other states in the two methods.", "The remaining notes are on the crystal's structure and ground state.", "Nearly all the compounds of Cm from which the hull is built are copies of like elements' compounds, so a missing competing phase is likelier than usual.", "r²SCAN can choose the wrong magnetic order, or give one to a crystal that really has none."], "caution": "The crystal's structure or ground state is in some doubt; see the notes after the results.", "structure": {"origin_choice": 2, "cell": {"a": 3.956, "c": 8.631}, "sites": [["Cm", "2c", 0.25, 0.25, 0.3617], ["Mn", "2a", 0.75, 0.25, 0], ["P", "2c", 0.25, 0.25, 0.8378], ["O", "2b", 0.75, 0.25, 0.5]], "relaxed_in": "r²SCAN", "starting_structure": "a guess, made by putting other elements into another crystal's structure, with its cell estimated from like compounds, by learned potentials and a fit to DFT's volumes"}, "values": {"band_gap_eV": 1.52, "gap_type": "indirect", "valence_top_at": "Γ", "conduction_bottom_at": "A", "least_direct_gap_eV": 1.72, "least_direct_gap_at": "Γ", "band_gap_with_spin_orbit_eV": 1.5}, "ground_state": {"method": "r²SCAN", "program": "dft", "energy_above_hull_meV_per_atom": 0, "band_gap_eV": 0.71, "band_gap_with_spin_orbit_eV": 0.68, "magnetic_order": "antiferromagnetic", "kind_of_order_is_decided_in_this_method": false}, "notes_on_the_results": {"notes": ["The gap with spin–orbit coupling is HSE06's, less the 0.02 eV that the coupling takes from the gap in r²SCAN on this structure.", "The remaining notes are on the crystal's structure and ground state.", "Its orders lie further apart than couplings of spins could put them, mostly by their fillings of the 5f orbitals, so the order is in doubt."]}, "run_times": {"this_property": ["HSE06 single point with band energies (8 atoms, 64 k-points, bands at 1 k-point, spin-polarised): 3.5 min on 16 vCPUs (AMD EPYC)."]}}